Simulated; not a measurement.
{"formula": "Rb2Hg3ZnF12", "space_group": "R-3m", "property": "electric field gradients and quadrupole couplings", "method": {"name": "r²SCAN", "program": "dft", "known_error": "These runs use the DFT code's usual PAW data, as the ground state did."}, "notes": ["The gradients are for atoms at rest. Vzz is the tensor's principal value of largest size. A coupling is the size of eQVzz/h, for the isotope's tabulated quadrupole moment Q (Stone, IAEA, INDC(NDS)-0833, 2021). A site's number counts its element's sites in the structure's order.", "Spin–orbit coupling is left out, which can move the gradients at and beside Hg. In our tests it moved some heavy elements' by next to nothing, and Bi's in Bi₂Se₃ by over half.", "We haven't compared a gradient at Hg with measurement, so the known error doesn't cover it.", "The gradients are those of the magnetic state, whose order, uneven filling of the orbitals or slight distortion can give a site a gradient or an asymmetry that the structure's symmetry forbids. Where it makes a site's atoms differ, the largest is given. An NQR line leaves out the hyperfine field of that order, which would split it.", "The remaining notes are on the crystal's structure and ground state.", "Without a U, r²SCAN can turn an insulating oxide or halide with moments into a metal.", "r²SCAN can give a metal moments that are too large, or that the real one lacks, and can choose the wrong order."], "caution": "Some of these results are doubtful; see the notes after them.", "values": {"sites": {"Rb": {"Vzz_1e21_V_per_m2": -1.34, "asymmetry": 0.0, "isotope": "87Rb", "quadrupole_coupling_size_MHz": 4.33, "highest_NQR_line_MHz": 2.17}, "Hg": {"Vzz_1e21_V_per_m2": -7.8, "asymmetry": 0.17, "Vzz_axis": "at 44° to its shortest bond (to F)", "isotope": "201Hg", "quadrupole_coupling_size_MHz": 73.0, "highest_NQR_line_MHz": 36.7}, "Zn": {"Vzz_1e21_V_per_m2": -0.43, "asymmetry": 0.0, "isotope": "67Zn", "quadrupole_coupling_size_MHz": 1.26, "highest_NQR_line_MHz": 0.379}, "F1": {"Vzz_1e21_V_per_m2": 15.7, "asymmetry": 0.25}, "F2": {"Vzz_1e21_V_per_m2": 13.7, "asymmetry": 0.36}}}, "structure": {"cell": {"a": 7.959, "c": 18.744}, "sites": [["Rb", "6c", 0, 0, 0.3381], ["Hg", "9d", 0.5, 0, 0.5], ["Zn", "3a", 0, 0, 0], ["F", "18h", 0.1198, 0.8802, 0.9431], ["F", "18h", 0.1286, 0.8714, 0.2095]], "relaxed_in": "r²SCAN", "starting_structure": "a calculated one from the Alexandria database"}, "ground_state": {"method": "r²SCAN", "program": "dft", "energy_above_hull_meV_per_atom": 64, "magnetic_order": "antiferromagnetic", "kind_of_order_is_decided_in_this_method": false}, "notes_on_the_results": {"notes": ["At Rb, Zn, F1 and F2, a coarser mesh of k-points may change the gradient by up to a quarter, or by 0.04 × 10²¹ V/m² where it is small.", "The remaining notes are on the crystal's structure and ground state.", "The magnetic order is undecided, since the lowest states are too close to rank with confidence.", "The ground state's Fermi level lies about 0.3 eV below a gap of about 2.7 eV, with 4 holes between them for every 36 atoms."]}, "run_times": {"this_property": ["r²SCAN single point with electric field gradients (36 atoms, 196 k-points, spin-polarised): 47 s on 16 vCPUs (Intel Xeon).", "r²SCAN single point with electric field gradients on a coarser k-mesh as a check (36 atoms, 108 k-points, spin-polarised): 34 s on 16 vCPUs (Intel Xeon).", "Together these used 22 vCPU-minutes."]}}